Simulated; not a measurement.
{"material": "amorphous SiO₂/largely crystalline HfO₂ with an oxide layer of 50% Ge and 50% La", "family": "dipole layers between amorphous silica and largely crystalline hafnia", "design": {"dopant": "Ge", "codopant": "La", "share": 50}, "added_cations_1e14_per_cm2": {"Ge": 3.63, "La": 3.63}, "method": "Learned potentials made this structure. NEP89 quenched the two films, and PET-MAD relaxed them, and then, with every mass set to 25 u, melted the middle of the stack at 5000 K, held it at 3200 K for 4.5 ps, cooled it to 1400 K in 9 ps and then to 100 K, and relaxed it. r²SCAN at 500 eV (PAW, Γ point, dipole correction) then relaxed it for up to 12 steps, towards 0.12 eV/Å. Atoms tagged 0 stayed where the potentials put them, and those tagged 2 moved as one body. The undoped stacks' and crystalline oxides' values were calculated beforehand in the DFT code, with the same PAW files. A threshold shift is the vacuum step of a blank, which is the same stack with a layer of HfO₂, less this stack's.", "check_against_measurements": "This method missed its check: for six elements, differences between mean shifts were 0.32 V off, where 0.25 was allowed and predicting no change gives 0.44. That supports a large change's direction, and not its size. The other quantities are unchecked. No measured shift was compared for Ge.", "limits": "There is no silicon channel, gate metal or fixed charge, and the layer was put at the interface by hand. The potentials have no explicit long-range electrostatics. PET-MAD's energies favour large dipoles more than r²SCAN's do, so it probably exaggerates differences between layers. The slab's free faces can set its gap. The melt's height is fixed by an assumed volume for each oxide, which the added thickness mostly repeats.", "note": "This is one small glass. Its step scatters from glass to glass by 0.6 to 1.2 V, depending on the layer, so only the mean of many is a prediction. A state's shares are as the DFT code divides it among the atoms, and another division would give other shares.", "zero_of_the_shifts": "The blank only adds HfO₂ to HfO₂, which should shift nothing, yet its vacuum step lies 0.26 ± 0.05 V from that of the stack with no layer, for an unknown cause. So the zero of these shifts is unsure by about that much, and those from the blank were mostly more negative than the measured ones.", "threshold_shift_of_all_cells_V": {"mean": -0.325, "standard_error": 0.071, "cells": 128, "mean_from_the_stack_with_no_layer": -0.06}, "r2SCAN": {"vacuum_step_hafnia_less_silica_eV": -1.731, "slab_gap_eV": 3.878, "highest_filled_state_shares": {"O": 0.95, "Si": 0.01, "Hf": 0.02, "Ge": 0.0, "La": 0.01}, "lowest_empty_state_shares": {"O": 0.37, "Si": 0.0, "Hf": 0.63, "Ge": 0.0, "La": 0.0}, "threshold_shift_V": 0.056, "largest_force_left_eV_per_angstrom": 0.086, "dopants": {"Ge": {"effective_coordination_number": 3.93, "oxygen_bond_angstrom": 1.763, "share_of_its_oxygens_on_Si": 0.27, "share_of_its_oxygens_on_Hf": 0.53}, "La": {"effective_coordination_number": 5.62, "oxygen_bond_angstrom": 2.484, "share_of_its_oxygens_on_Si": 0.2, "share_of_its_oxygens_on_Hf": 0.7}}, "Si_O_Si_bridges": 40, "oxygens_on_one_Si": 16, "O_O_bonds": 0}, "structure_from_the_learned_potentials": {"cell_angstrom": [10.5, 10.5, 30.0], "elements": "O O O Si O O O Si Si Si O O O O Si O O O O O O O O O O Si Si O O O Si Si O Si O O Si O O O Si Si Si O Si O O Si O O O O O O O O Si O Si O O Si Si O Si O Si Si O Si O O O Hf O O Hf O O Hf O O O Hf O O Hf Hf Hf O O Hf Hf O O O Hf Hf O O O O O O O Hf O Hf Hf Hf O O O O O O O Hf O O Hf O O Hf O Hf O O O Hf Hf O Hf O O O O O O O O Hf Hf O O Ge O O O O La O O O La La O O O O O La Ge Ge O Ge", "tags": "1001110110101101100000101001101011100010000010100111001000101100001101112212211111121222211122112122221221111212122211112211211111112121122221211111111111111111111111", "positions_angstrom": [[4.589, 5.755, 16.365], [8.244, 7.063, 5.487], [1.873, 1.411, 7.306], [1.832, 3.09, 15.11], [0.028, 6.156, 12.067], [2.248, 6.242, 10.496], [1.326, 9.439, 7.575], [6.809, 5.704, 11.27], [0.174, 3.055, 9.733], [7.905, 9.722, 8.782], [4.556, 4.722, 13.619], [9.821, 8.393, 6.765], [7.663, 6.52, 12.337], [1.402, 2.697, 13.581], [4.308, 3.884, 6.695], [1.91, 0.51, 12.108], [7.386, 0.978, 12.178], [9.495, 9.501, 9.112], [7.973, 9.884, 5.572], [5.726, 4.216, 5.972], [7.394, 2.097, 5.839], [3.8, 10.243, 7.8], [10.201, 0.85, 13.415], [7.485, 3.846, 7.889], [7.427, 5.77, 9.778], [7.238, 3.66, 6.276], [0.405, 1.994, 7.055], [0.145, 2.306, 11.197], [6.473, 4.18, 11.874], [1.698, 5.361, 8.042], [4.635, 9.007, 13.333], [2.68, 9.256, 8.423], [3.912, 3.819, 11.024], [2.277, 9.561, 11.506], [8.632, 9.141, 12.341], [7.784, 0.582, 7.902], [1.443, 4.853, 6.512], [3.001, 4.612, 6.001], [5.715, 2.014, 14.342], [8.394, 4.509, 5.497], [8.338, 4.94, 8.746], [3.43, 1.327, 7.696], [1.965, 6.646, 8.981], [0.536, 7.417, 9.038], [8.923, 5.93, 16.363], [4.382, 4.26, 8.299], [9.542, 4.24, 9.68], [0.031, 8.687, 8.168], [7.431, 8.528, 7.744], [2.402, 9.749, 9.922], [3.622, 8.903, 12.075], [6.079, 9.183, 12.61], [0.649, 3.451, 6.419], [0.347, 5.81, 5.708], [7.109, 9.741, 10.184], [4.195, 2.248, 6.608], [9.213, 5.822, 6.023], [9.158, 5.789, 7.65], [4.866, 4.654, 12.033], [9.852, 1.128, 6.175], [1.782, 3.425, 9.556], [0.817, 1.629, 12.519], [8.248, 0.815, 6.348], [3.086, 7.684, 8.363], [8.273, 8.459, 6.328], [10.147, 2.132, 8.451], [1.478, 6.814, 11.817], [3.448, 3.448, 9.515], [3.798, 1.894, 9.168], [7.246, 9.89, 11.787], [1.139, 8.428, 11.77], [5.219, 6.128, 11.342], [9.113, 1.03, 22.237], [5.189, 9.867, 22.938], [0.757, 2.598, 16.288], [3.915, 2.724, 24.136], [5.388, 6.188, 22.625], [9.377, 9.9, 20.336], [9.496, 7.896, 21.76], [2.048, 4.289, 20.445], [5.88, 9.674, 16.223], [9.941, 5.875, 20.472], [4.352, 9.5, 20.229], [2.808, 7.75, 23.882], [0.678, 8.052, 19.313], [1.021, 4.4, 22.442], [5.282, 2.654, 22.595], [7.742, 0.988, 23.773], [0.351, 6.397, 22.425], [7.625, 6.958, 16.195], [8.028, 2.131, 19.244], [7.72, 0.462, 20.355], [2.568, 4.403, 23.745], [3.369, 9.705, 24.33], [8.935, 3.756, 21.938], [7.12, 6.819, 21.562], [10.45, 2.599, 22.702], [3.095, 0.761, 20.344], [5.988, 8.136, 23.427], [6.837, 5.975, 24.123], [3.775, 4.308, 22.1], [6.303, 4.373, 22.218], [10.092, 6.704, 17.123], [8.702, 9.509, 23.736], [1.114, 8.345, 22.972], [6.253, 8.161, 20.066], [5.665, 7.74, 18.003], [3.24, 6.061, 14.714], [4.584, 6.005, 18.381], [7.964, 7.609, 23.297], [9.217, 5.605, 14.771], [9.111, 2.658, 24.255], [2.461, 7.596, 15.767], [1.438, 2.733, 24.308], [1.539, 6.159, 24.186], [1.092, 0.742, 22.767], [4.172, 10.306, 14.138], [7.388, 8.726, 17.157], [1.826, 9.817, 20.705], [4.843, 6.679, 20.321], [10.2, 9.838, 22.174], [3.842, 7.778, 22.224], [0.294, 0.902, 18.17], [4.876, 2.914, 18.65], [6.126, 0.045, 24.513], [9.28, 6.899, 13.328], [6.856, 9.363, 21.489], [1.898, 2.37, 21.008], [9.064, 9.742, 16.951], [2.771, 8.051, 20.274], [4.529, 0.905, 15.728], [3.293, 10.08, 16.807], [7.875, 4.301, 23.621], [8.168, 2.779, 14.747], [6.406, 0.926, 22.209], [8.081, 7.525, 19.087], [3.456, 4.404, 19.011], [6.636, 2.74, 24.104], [9.267, 6.034, 23.633], [3.792, 0.928, 22.259], [3.994, 6.016, 24.144], [4.209, 8.406, 16.506], [2.668, 1.124, 23.906], [1.969, 4.666, 15.248], [6.032, 4.553, 18.637], [9.636, 7.569, 19.914], [6.936, 9.899, 18.902], [4.667, 7.784, 14.42], [3.191, 2.344, 15.552], [0.779, 3.701, 18.943], [0.766, 8.664, 17.011], [8.006, 0.122, 14.712], [2.982, 1.83, 18.501], [1.985, 6.292, 21.033], [8.876, 1.568, 16.94], [6.353, 4.188, 15.421], [10.043, 8.504, 14.463], [5.0, 2.069, 20.384], [3.136, 7.545, 18.336], [8.39, 4.537, 17.069], [5.695, 2.184, 17.001], [8.292, 4.454, 19.61], [1.288, 2.287, 18.009], [9.33, 9.918, 13.784], [2.445, 6.462, 13.004], [7.309, 1.56, 13.845]]}, "structure_after_r2SCAN": {"cell_angstrom": [10.5, 10.5, 30.0], "elements": "O O O Si O O O Si Si Si O O O O Si O O O O O O O O O O Si Si O O O Si Si O Si O O Si O O O Si Si Si O Si O O Si O O O O O O O O Si O Si O O Si Si O Si O Si Si O Si O O O Hf O O Hf O O Hf O O O Hf O O Hf Hf Hf O O Hf Hf O O O Hf Hf O O O O O O O Hf O Hf Hf Hf O O O O O O O Hf O O Hf O O Hf O Hf O O O Hf Hf O Hf O O O O O O O O Hf Hf O O Ge O O O O La O O O La La O O O O O La Ge Ge O Ge", "tags": "1001110110101101100000101001101011100010000010100111001000101100001101112212211111121222211122112122221221111212122211112211211111112121122221211111111111111111111111", "positions_angstrom": [[4.522, 5.781, 16.27], [8.244, 7.063, 5.487], [1.873, 1.411, 7.306], [1.794, 3.242, 14.982], [0.006, 6.228, 12.021], [2.243, 6.246, 10.491], [1.326, 9.439, 7.575], [6.783, 5.791, 11.232], [0.166, 3.063, 9.721], [7.905, 9.722, 8.782], [4.504, 4.828, 13.563], [9.821, 8.393, 6.765], [7.614, 6.677, 12.258], [1.418, 2.832, 13.448], [4.308, 3.884, 6.695], [1.929, 0.571, 12.084], [7.422, 1.095, 12.044], [9.495, 9.501, 9.112], [7.973, 9.884, 5.572], [5.726, 4.216, 5.972], [7.394, 2.097, 5.839], [3.8, 10.243, 7.8], [10.266, 0.928, 13.452], [7.485, 3.846, 7.889], [7.419, 5.791, 9.75], [7.238, 3.66, 6.276], [0.405, 1.994, 7.055], [0.103, 2.293, 11.163], [6.468, 4.285, 11.894], [1.698, 5.361, 8.042], [4.625, 9.083, 13.3], [2.68, 9.256, 8.423], [3.923, 3.835, 11.002], [2.292, 9.624, 11.478], [8.638, 9.254, 12.296], [7.784, 0.582, 7.902], [1.443, 4.853, 6.512], [3.001, 4.612, 6.001], [5.654, 2.058, 14.168], [8.394, 4.509, 5.497], [8.338, 4.94, 8.746], [3.43, 1.327, 7.696], [1.965, 6.646, 8.981], [0.536, 7.417, 9.038], [8.848, 6.089, 16.245], [4.382, 4.26, 8.299], [9.538, 4.249, 9.676], [0.031, 8.687, 8.168], [7.431, 8.528, 7.744], [2.389, 9.803, 9.895], [3.665, 8.985, 12.002], [6.085, 9.376, 12.648], [0.649, 3.451, 6.419], [0.347, 5.81, 5.708], [7.08, 9.741, 10.164], [4.195, 2.248, 6.608], [9.213, 5.822, 6.023], [9.158, 5.789, 7.65], [4.843, 4.727, 11.989], [9.852, 1.128, 6.175], [1.778, 3.427, 9.558], [0.83, 1.686, 12.481], [8.248, 0.815, 6.348], [3.086, 7.684, 8.363], [8.273, 8.459, 6.328], [10.147, 2.132, 8.451], [1.458, 6.876, 11.774], [3.444, 3.446, 9.506], [3.798, 1.894, 9.168], [7.245, 9.991, 11.747], [1.148, 8.495, 11.732], [5.184, 6.18, 11.26], [8.945, 1.158, 22.056], [5.021, 9.995, 22.757], [0.693, 2.716, 16.11], [3.747, 2.852, 23.954], [5.22, 6.316, 22.444], [9.27, 10.058, 20.15], [9.338, 8.019, 21.561], [1.864, 4.436, 20.26], [5.841, 9.86, 16.119], [9.833, 5.975, 20.286], [4.269, 9.643, 20.132], [2.64, 7.878, 23.701], [0.576, 8.183, 19.198], [0.853, 4.528, 22.261], [5.114, 2.782, 22.414], [7.574, 1.116, 23.592], [0.183, 6.525, 22.244], [7.535, 7.09, 16.028], [7.963, 2.246, 19.064], [7.603, 0.605, 20.198], [2.4, 4.531, 23.564], [3.201, 9.833, 24.149], [8.766, 3.876, 21.758], [6.971, 6.926, 21.388], [10.282, 2.726, 22.521], [2.975, 0.904, 20.157], [5.82, 8.264, 23.246], [6.669, 6.103, 23.942], [3.607, 4.436, 21.919], [6.135, 4.501, 22.037], [9.974, 6.891, 17.039], [8.534, 9.637, 23.555], [0.946, 8.473, 22.791], [6.131, 8.314, 19.929], [5.562, 7.875, 17.849], [3.2, 6.19, 14.669], [4.453, 6.152, 18.256], [7.796, 7.737, 23.116], [9.188, 5.75, 14.668], [8.943, 2.785, 24.074], [2.426, 7.785, 15.642], [1.27, 2.861, 24.126], [1.371, 6.287, 24.005], [0.924, 0.87, 22.586], [4.033, 10.291, 14.176], [7.313, 8.844, 17.027], [1.722, 9.973, 20.522], [4.709, 6.833, 20.179], [10.032, 9.966, 21.993], [3.674, 7.906, 22.043], [0.262, 0.975, 17.959], [4.738, 3.082, 18.49], [5.958, 0.172, 24.332], [9.254, 7.043, 13.23], [6.807, 9.475, 21.358], [1.762, 2.503, 20.82], [8.967, 9.873, 16.819], [2.639, 8.188, 20.132], [4.497, 1.072, 15.62], [3.255, 10.298, 16.784], [7.707, 4.429, 23.44], [8.101, 2.93, 14.604], [6.238, 1.054, 22.028], [7.96, 7.659, 18.931], [3.302, 4.574, 18.864], [6.468, 2.868, 23.922], [9.099, 6.162, 23.452], [3.624, 1.056, 22.078], [3.826, 6.144, 23.963], [4.131, 8.628, 16.397], [2.5, 1.252, 23.725], [1.882, 4.819, 15.147], [5.897, 4.711, 18.548], [9.522, 7.669, 19.731], [6.821, 10.023, 18.767], [4.696, 7.84, 14.355], [3.166, 2.525, 15.435], [0.628, 3.803, 18.751], [0.708, 8.85, 16.915], [7.966, 0.272, 14.598], [2.884, 2.011, 18.327], [1.848, 6.429, 20.89], [8.783, 1.694, 16.797], [6.297, 4.353, 15.284], [10.023, 8.607, 14.417], [4.887, 2.219, 20.204], [3.029, 7.717, 18.192], [8.296, 4.7, 16.94], [5.646, 2.367, 16.87], [8.142, 4.574, 19.446], [1.193, 2.408, 17.824], [9.318, 10.032, 13.753], [2.446, 6.578, 12.95], [7.278, 1.698, 13.698]]}, "run_times": ["melt and quench of 2 cells with the learned potential PET-MAD, 64 runs (166 atoms): 2,904 to 7,029 s each on 4 vCPUs (AMD EPYC, Intel Xeon).", "r²SCAN relaxation, 128 runs (166 atoms): 100 to 1,535 s each on 16 vCPUs (AMD EPYC, Intel Xeon).", "HSE06 single point, 4 runs (166 atoms): 404 to 807 s each on 16 vCPUs (AMD EPYC, Intel Xeon)."]}